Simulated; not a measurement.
{"formula": "Ca4SbAsI2", "space_group": "P2/m", "property": "band gap", "method": {"name": "HSE06, without phonons or spin–orbit coupling, but for the values that name the coupling", "program": "dft", "known_error": "In our tests on 150 semiconductors to which it gave 1 to 4 eV, HSE06 missed the measured gap by 0.3 eV on average, and was up to about 1 eV too narrow in ionic ones."}, "notes": ["The change that spin–orbit coupling makes to the gap is from HSE06 made self-consistent with it.", "In our tests on 16 gaps under 4 eV, HSE06 with the coupling was 0.2 eV narrower than measured on average, and it can be 1 eV narrower in an ionic crystal.", "Coordinates of k are in the reciprocal axes of the conventional cell."], "structure": {"cell": {"a": 7.773, "b": 4.474, "c": 7.869, "beta": 109.23}, "sites": [["Ca", "2m", 0.2768, 0, 0.801], ["Ca", "2n", 0.2462, 0.5, 0.2032], ["Sb", "1a", 0, 0, 0], ["As", "1e", 0.5, 0.5, 0], ["I", "1f", 0, 0.5, 0.5], ["I", "1g", 0.5, 0, 0.5]], "relaxed_in": "r²SCAN+rVV10", "starting_structure": "a calculated one from the Alexandria database"}, "values": {"band_gap_eV": 1.72, "gap_type": "indirect, but nearly direct", "valence_top_at": "Γ", "conduction_bottom_at": "zone-boundary point k = (0.5, 0.5, −0.5)", "least_direct_gap_eV": 1.73, "least_direct_gap_at": "Γ", "band_gap_with_spin_orbit_eV": 1.62, "least_direct_gap_with_spin_orbit_eV": 1.64}, "ground_state": {"method": "r²SCAN+rVV10", "program": "dft", "energy_above_hull_meV_per_atom": 19, "band_gap_eV": 1.37, "band_gap_with_spin_orbit_eV": 1.28, "magnetic_order": "none"}, "run_times": {"this_property": ["HSE06 single point with band energies, 2 runs (8 atoms): 10 s (18 k-points, bands at 1 k-point) and 33 s (54 k-points, bands at 5 k-points) on 16 vCPUs (Intel Xeon).", "HSE06+SOC single point with band energies (8 atoms, 18 k-points, bands at 1 k-point): 90 s on 16 vCPUs (Intel Xeon).", "Together these used 35 vCPU-minutes."]}}